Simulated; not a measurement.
{"formula": "RbAgMoBr6", "space_group": "C2/c", "property": "relaxed structure and formation energy", "method": {"name": "r²SCAN+U+rVV10 (U = 2.7 eV on Mo)", "program": "dft", "known_error": "On oxides and halides with a U in our tests, it missed measured formation enthalpies by 0.03 eV per atom and volumes by 2% on average. Its competing phases and elements may have used any of our builds. Put on one zero, their energies agreed within 0.13 meV per atom in nine of ten, but about one magnetic run in fifty ended in another state."}, "notes": ["A learned potential took the relaxation's first steps, and DFT finished it. No distortion of lower symmetry was looked for, except any that an order of spins or orbitals brings, so the crystal may be unstable against one.", "The hull is built from a list of measured and predicted phases of these elements, in the same method. Most of those were relaxed by a learned potential and then loosely by DFT, which in a few left the potential's cell as it was.", "The energies of the metals with a U, and of O₂, F₂ and Cl₂, each have a shift that is fitted to measured formation enthalpies.", "A label such as Br1 counts that element's sites, in the structure's order.", "The formation energy is relative to bcc Rb, fcc Ag, Mo's fitted energy and solid Br₂.", "Our list of phases has no other structure of this formula, so none was compared.", "Its gap is called direct or indirect in the zone of the magnetic cell, which is twice as large as the crystal's primitive cell and folds its bands.", "r²SCAN+U+rVV10 can choose the wrong magnetic order, or give one to a crystal that really has none."], "caution": "Some of these results are doubtful; see the notes after them.", "structure": {"cell": {"a": 7.083, "b": 11.563, "c": 15.138, "beta": 92.18}, "sites": [["Rb", "4a", 0, 0, 0], ["Ag", "4e", 0, 0.3187, 0.25], ["Mo", "4e", 0, 0.6552, 0.25], ["Br", "8f", 0.1324, 0.4861, 0.3525], ["Br", "8f", 0.1586, 0.2003, 0.8599], ["Br", "8f", 0.1922, 0.1597, 0.3402]], "relaxed_in": "r²SCAN+U+rVV10 (U = 2.7 eV on Mo)", "before_relaxation": {"source": "a calculated one from the Alexandria database", "space_group": "P-31c", "cell": {"a": 7.222, "c": 14.827}, "sites": [["Rb", "2b", 0, 0, 0], ["Ag", "2c", "1/3", "2/3", 0.25], ["Mo", "2d", "2/3", "1/3", 0.25], ["Br", "12i", 0.0334, 0.388, 0.65]]}}, "values": {"formation_energy_eV_per_atom": -0.905, "energy_above_hull_meV_per_atom": 73, "band_gap_eV": 0.41, "gap_is_direct": true, "least_direct_gap_eV": 0.41, "density_g_per_cm3": 4.12, "volume_Å3_per_atom": 34.41, "magnetic_order": "antiferromagnetic", "kind_of_order_is_decided_in_this_method": true, "net_moment_μB_per_formula_unit": 0.0, "dimensions_of_bonding": 3, "is_polar": false, "nearest_neighbours_Å": {"Mo–Br": 2.58, "Ag–Br": 2.63, "Rb–Br": 3.36}, "neighbours": {"Rb": "6 Br (2 at 3.36 and 4 at 3.37 Å) [RbBr₆ octahedron, angles 77 to 103°]", "Ag": "6 Br (2 at 2.63, 2 at 2.64 and 2 at 2.99 Å) [AgBr₆ octahedron, uneven bonds, angles 80 to 96°]", "Mo": "6 Br (2 at 2.58, 2 at 2.62 and 2 at 2.65 Å) [MoBr₆ octahedron, angles 85 to 99°]", "Br1": "1 Ag at 2.63 Å, 1 Mo at 2.65 Å (Ag–Br–Mo 95°) and 1 Rb at 3.37 Å", "Br2": "1 Mo at 2.58 Å, 1 Ag at 2.99 Å (Mo–Br–Ag 92°) and 1 Rb at 3.36 Å", "Br3": "1 Mo at 2.62 Å, 1 Ag at 2.64 Å (Mo–Br–Ag 100°) and 1 Rb at 3.37 Å"}, "shortest_distances_of_other_pairs_Å": {"Ag–Mo": 3.89}, "lowest_mixture_of_other_formulas": [{"formula": "RbAgBr3", "space_group": "P4mm", "share_of_atoms": 0.556, "formation_energy_eV_per_atom": -1.043, "structure_is_from": "the Materials Project"}, {"formula": "MoBr3", "space_group": "R-3", "share_of_atoms": 0.444, "formation_energy_eV_per_atom": -0.895, "structure_is_by_analogy": true}], "energy_above_that_mixture_meV_per_atom": 73}, "notes_on_the_results": {"notes": ["The crystal's relaxation began in space group P-31c with 18 atoms in the primitive cell, and didn't keep that symmetry.", "Through its 6 Br, Ag shares edges with 3 Mo. Through its 6 Br, Mo shares edges with 3 Ag. That count leaves out Rb.", "Against the structure on which the magnetic orders were first compared, the lowest one's relaxation strains the crystal by up to 3.9% and shifts atoms by up to 0.29 Å.", "Occupations of the d shells' natural orbitals, out of 1 for each spin, with U = 2.7 eV on Mo: Mo, majority 0.99, 0.97 × 2, 0.39 × 2 and minority 0.30 × 2, 0.10, 0.09 × 2.", "The electrons with a U may settle in several states, and this is the lowest that a search found in this cell.", "The gap in r²SCAN+U+rVV10 may be too narrow, but a U on Mo or W can also open a gap in a crystal that is really a metal."]}, "run_times": {"relaxation_and_ground_state": ["The learned potential PET-MAD, first guess at the structure, which DFT may not use (18 atoms): 12 s on 4 vCPUs (AMD EPYC).", "r²SCAN+U+rVV10 single point, 57 runs (spin-polarised): from 6 s (18 atoms, 24 k-points, light settings) to 5.7 min (36 atoms, 128 k-points) on 16 vCPUs, summing to 36 min.", "r²SCAN+U+rVV10 single point, 2 runs (18 atoms, light settings): 18 s (48 k-points) and 38 s (24 k-points) on 4 vCPUs (Intel Xeon).", "r²SCAN+U+rVV10 search for the lowest filling of the orbitals, 2 runs (18 atoms, spin-polarised, light settings): 45 s (9 k-points) and 2.5 min (4 k-points) on 4 vCPUs (Intel Xeon).", "r²SCAN+U+rVV10 search for the lowest filling of the orbitals (36 atoms, 4 k-points, spin-polarised, light settings): 27 s on 16 vCPUs (Intel Xeon).", "r²SCAN+U+rVV10 relaxation, 8 runs (spin-polarised): from 39 s (18 atoms, 75 k-points, 6 steps) to 4.2 min (36 atoms, 16 k-points, 6 steps) on 16 vCPUs (Intel Xeon), summing to 19 min.", "r²SCAN+U+rVV10 single point with band energies, 3 runs (36 atoms, 128 k-points, spin-polarised): from 1.7 min (bands at 10 k-points) to 4.6 min (bands at 53 k-points) on 16 vCPUs (Intel Xeon), summing to 9.7 min.", "Together these used 18 vCPU-hours."]}}